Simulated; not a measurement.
{"formula": "TaVO5", "space_group": "P2_1/c", "property": "point defect", "of": {"defect": "Cl on O's site", "site": ["O", "4e", 0.423, 0.2371, 0.5499]}, "method": {"name": "HSE06 supercell at one k-point, with the atoms held where r²SCAN left them after a search in PBEsol, and corrected for its size", "program": "VASP 6.6.1, with our DFT code for the band gap and the permittivities, and pydefect 0.10.1 for the correction", "known_error": "Twenty donors' levels were 0.13 eV from measured ones on average, but the eight deeper than 0.1 eV were 0.3 off and the worst 1.2."}, "notes": ["Only the nearest neighbours are listed, so longer bonds may be left out.", "In such a compound of Ta and V, HSE06's gap may be too wide as well as too narrow, and the levels' depths err with it.", "The remaining notes are on the crystal's structure and ground state.", "In our tests on thirteen oxides of pentavalent V, the gap in r²SCAN was from 13% narrower than the measured one to 30% wider, and more often wider."], "caution": "Some of these results are doubtful; see the notes after them.", "structure": {"cell": {"a": 13.778, "b": 5.53, "c": 13.901, "beta": 120.34}, "sites": [["Ta", "4e", 0.0587, 0.2472, 0.3578], ["Ta", "4e", 0.4413, 0.7486, 0.7991], ["V", "4e", 0.1544, 0.7406, 0.562], ["V", "4e", 0.3457, 0.2424, 0.9076], ["O", "4e", 0.0054, 0.5197, 0.2604], ["O", "4e", 0.0768, 0.7452, 0.1268], ["O", "4e", 0.1194, 0.5251, 0.9724], ["O", "4e", 0.128, 0.0237, 0.9925], ["O", "4e", 0.2045, 0.248, 0.3654], ["O", "4e", 0.2953, 0.7425, 0.1611], ["O", "4e", 0.3749, 0.522, 0.3669], ["O", "4e", 0.378, 0.0234, 0.3509], ["O", "4e", 0.423, 0.2371, 0.5499], ["O", "4e", 0.4971, 0.0192, 0.757]], "relaxed_in": "r²SCAN", "starting_structure": "a calculated one from the Materials Project"}, "values": {"host_band_gap_eV": 3.6, "stable_charges": [1, 0], "further_charges_may_be_stable": true, "transition_levels": [{"charges": "+1/0", "above_valence_band_eV": 2.78, "below_conduction_band_eV": 0.82}]}, "ground_state": {"method": "r²SCAN", "program": "our DFT code", "energy_above_hull_meV_per_atom": 0, "magnetic_order": "none"}, "notes_on_the_results": {"notes": ["Charges from +1 to −1 were calculated, in a supercell of 112 atoms whose images lie 11.1 Å apart. There, at one mean-value k-point, away from Γ, VASP relaxed twelve defect structures with PBEsol, and then, with r²SCAN, the best at each charge that the defect held. A relaxation stops, often at its first step in the second functional, once it is predicted to gain under 4 meV more in the first or 8 meV in the second, and that gain is counted. One that runs out of steps may have up to 50 meV left. The size correction (after Kumagai and Oba) uses a static permittivity of 25 to 44 by axis. Of three sites it is on the one that is lowest at a charge of +1, by 0.03 and 0.22 eV in PBEsol. Its other charges were started only there, and on another site its levels may differ. Of the ten sites that O has, only three were calculated.", "VASP then ran HSE06 on two of the defect's structures and on the perfect cell, with the atoms held. Those are the states that were stable in r²SCAN or might become so, and the hybrid hasn't tested any other charge. The valence-band top is the perfect cell's highest level, moved by r²SCAN's step from its k-point to the true top, and the gap of 3.6 eV is HSE06's by our DFT code. These values leave out spin–orbit coupling, which hardly changes the ground state's gap.", "As the Fermi level rises through the gap, the defect's charge goes from +1 to 0. (+1/0) lies 2.78 eV above the valence-band top and 0.82 eV below the conduction-band bottom. No negative state was found to be stable in the gap (but no starting structure put a second electron into the first one's distortion).", "Counting from the valence-band top, the study from r²SCAN's energies, in the same gap, has (+1/0) at 2.85 eV. That study's energy at a charge of 0 isn't plain r²SCAN's, whose self-interaction tends to spread a carrier. The trapped electron's energy is taken from its orbital, as calculated in the same structure without that carrier.", "At a charge of +1, it has 1 V at 2.19 Å and 1 Ta at 2.65 Å, where O had 1 V at 1.71 Å and 1 Ta at 1.98 Å, and lies 0.8 Å off the site. At a charge of 0, with one unpaired electron and 86% of the atoms' spin on one V, it has 1 V at 2.24 Å and 1 Ta at 2.56 Å, where O had 1 V at 1.71 Å and 1 Ta at 1.98 Å, and lies 0.8 Å off the site.", "At a charge of 0, HSE06 leaves a force of 1.0 eV/Å, net of any in the perfect cell, on an atom, so that state might gain up to some tenths of an eV by relaxing. With self-interaction taken out, the study in r²SCAN traps an electron 0.76 eV from the conduction-band bottom, at a charge of 0. Methods can differ by half an eV or more on such a carrier, even on one structure.", "At a charge of −1 the extra electrons spread widely from each of the search's usual starting structures that settled in PBEsol, whose conduction band lies too low. So four distorted starting structures were relaxed again at a k-point where that band lies 0.26 eV higher. None gave a settled structure with those electrons localised in the gap. A DX centre isn't ruled out."]}, "run_times": {"this_property": ["Our DFT code, HSE06 single point (56 atoms, 8 k-points): 3.6 min on 32 vCPUs (AMD EPYC).", "Our DFT code, r²SCAN single point with band energies (56 atoms, 30 k-points, bands at 4 k-points): 22 s on 16 vCPUs (AMD EPYC).", "Our DFT code, r²SCAN DFPT Γ-point phonons, permittivity and Born charges with their ground state (56 atoms, 16 k-points, further k-points of its own for the field's response): 8.1 min on 16 vCPUs (AMD EPYC).", "pydefect, finite-size charge corrections, 16 runs: 2 to 5 s each on 4 vCPUs, summing to 43 s.", "Its runs, timed or not, include those on the perfect crystal, and the semilocal search for the defect's structures."]}}